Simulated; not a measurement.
{"formula": "CuB2S4O16", "space_group": "P-1", "property": "vacancy", "of": {"defect": "B vacancy", "charge": 0}, "method": {"name": "r²SCAN supercell, relaxed in a fixed cell", "program": "dft", "known_error": "In 25 pure metals the vacancy's energy was 0.3 eV from the measured one on average and up to 1.1 eV off, and five vacancies other than O's in compounds with a gap were 0.2 to 1.1 eV too low; no alloy or metallic compound was checked, and of magnetic compounds only two oxides, whose O vacancies were 0.3 and 0.9 eV too high."}, "notes": ["It is in a ferromagnetic supercell of 115 atoms that repeats every 11.0 Å.", "In the compound the chemical potential of B is at most its element's, and wherever it is lower, the vacancy costs less by as much.", "Only the neutral defect was calculated, though in a crystal with a gap a charged one may cost less.", "The remaining notes are on the crystal's structure and ground state.", "r²SCAN can choose the wrong magnetic order, or give one to a crystal that really has none."], "caution": "Some of these results are doubtful; see the notes after them.", "structure": {"cell": {"a": 5.305, "b": 7.218, "c": 7.93, "alpha": 73.13, "beta": 70.89, "gamma": 85.53}, "sites": [["Cu", "1a", 0, 0, 0], ["B", "2i", 0.0976, 0.2751, 0.4642], ["S", "2i", 0.092, 0.42, 0.7502], ["S", "2i", 0.2818, 0.9918, 0.2947], ["O", "2i", 0.091, 0.072, 0.1966], ["O", "2i", 0.0826, 0.7351, 0.1049], ["O", "2i", 0.1062, 0.4221, 0.2917], ["O", "2i", 0.1802, 0.7944, 0.4338], ["O", "2i", 0.2139, 0.3558, 0.5725], ["O", "2i", 0.2817, 0.1201, 0.4176], ["O", "2i", 0.3003, 0.4877, 0.7926], ["O", "2i", 0.4516, 0.0328, 0.8121]], "relaxed_in": "r²SCAN", "starting_structure": "a measured one from the Crystallography Open Database"}, "values": {"formation_energy_with_its_atom_put_in_its_element_eV": 9.51, "the_same_with_no_atom_moved_eV": 10.57, "element_as": "α-rhombohedral B (space group R-3m)", "change_of_net_moment_muB": null}, "ground_state": {"method": "r²SCAN", "program": "dft", "energy_above_hull_meV_per_atom": 0, "magnetic_order": "ferromagnetic", "kind_of_order_is_decided_in_this_method": false}, "notes_on_the_results": {"notes": ["Those differ slightly, which adds to the error of any difference between the runs, and can by itself fail a check.", "Relaxing moves the nearest atoms: 4 O by between 0.48 Å inwards and 0.54 Å outwards. That counts only the distance from the site, and the whole move is up to 1.03 Å. The distances that shorten by 0.4 Å or more, to under 3.6 Å, are 1 O–O from 2.45 to 1.47 Å, 1 Cu–S from 3.76 to 3.32 Å, 1 O–S from 3.11 to 2.50 Å, 1 O–S from 3.46 to 2.56 Å, 1 O–O from 3.33 to 2.71 Å, 2 O–O from 3.29 to 2.86 Å and 6 more, which may include new bonds. One further O atom moves by 1.0 Å.", "The crystal's gap in r²SCAN is 1.71 eV, and the vacancy leaves 0.3 electrons in it, about 0.3 eV above the valence band, and 1.0 empty states in it, about 0.3 eV above the valence band, and 1.0 empty states in it, about 1.4 eV above the valence band. Further empty levels lie down to about 0.2 eV under the conduction band, and further filled levels lie up to about 0.3 eV above the valence band.", "Many real oxides, nitrides and halides trap a hole on one or two anions beside a cation's vacancy, and a functional without exact exchange tends to spread it. So such a vacancy's empty levels may lie much deeper in the gap, and nothing here shows that it is a shallow acceptor.", "A learned potential (PET-OMat) gave DFT its first guess. It also pushed the atoms around this vacancy to look for other minima, and the lowest that it reached in that way led DFT to the same energy as another starting structure. Eight further starting structures for DFT had a new bond between two of the vacancy's anions, or one anion moved into the empty site. One of the second kind gave the lowest form. Also relaxed: the same site from its first guess, 0.18 eV higher (its largest move is O's 0.57 Å); the same site from the undistorted crystal, 0.21 eV higher (its largest move is O's 0.66 Å); the same site from a starting structure with an anion in the empty site, 0.27 eV higher (its largest move is O's 1.09 Å and its shortest new contact is O–O at 1.46 Å); the same site from a starting structure with an anion in the empty site, 0.37 eV higher; the same site from a starting structure with an anion in the empty site, 1.25 eV higher.", "The net moment changed by −0.31 μB, which can't be trusted, since so small a cell shares the vacancy's electrons or holes between the two spins.", "The remaining notes are on the crystal's structure and ground state.", "The magnetic order is undecided, since the lowest states are too close to rank with confidence.", "Without a U, the gap in r²SCAN of a compound with moments on an open d shell can be several times too narrow."]}, "run_times": {"this_property": ["The learned potential PET-OMat, relaxations of a supercell with a vacancy (114 atoms, 1 defect position): 6.4 min on 16 vCPUs (AMD EPYC).", "r²SCAN relaxation in a fixed cell, 14 runs (8 k-points, spin-polarised): from 1.9 min (114 atoms, 6 steps) to 11 min (114 atoms, 36 steps) on 16 vCPUs (AMD EPYC), summing to 54 min.", "r²SCAN single point, 17 runs (spin-polarised): from 9 s (23 atoms, 40 k-points) to 2.7 min (114 atoms, 18 k-points) on 16 vCPUs (AMD EPYC), summing to 18 min.", "r²SCAN single point (114 atoms, 8 k-points, spin-polarised): 5.8 min on 16 vCPUs (AMD EPYC).", "Together these used 23 vCPU-hours.", "Its runs, timed or not, include those on the perfect crystal, but not any shared ones behind its element's energy."]}}